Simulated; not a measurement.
{"material": "ZrO2 with Nd on 6.25% of the cation sites and compensating vacancies on 1.56% of the O sites, as a (111) film at 0% biaxial strain", "series": ["ZrO2 with 2 X on cation sites and 1 anion vacancy, in a cell of 32 formula units, as a (111) film at 0% strain: the element X changes", "Fluorite oxides with 2 Nd on cation sites and 1 anion vacancy, in a cell of 32 formula units, as a (111) film at 0% strain: the host changes", "ZrO2 with 2 Nd on cation sites and 1 anion vacancy, in a cell of 32 formula units, as a (111) film: the strain changes"], "method": "Plane-wave PAW DFT in our DFT code, with static nuclei, in a neutral periodic cell of 32 formula units, Zr30Nd2O63. Structures were searched with the learned potential PET-MAD, which also proposed the steps, and relaxed on r²SCAN+rVV10's forces at the k-point (¼, ¼, ¼). Values in r²SCAN, PBEsol and LDA are each relaxed again in that functional, on its own lattice, and HSE06's are single points on the r²SCAN+rVV10 structures. Energies, gaps and charges are taken on four k-points that include Γ, after a search for lower electronic states, which also tries spin in the main method, and in the others if the gap is narrow. A gap is between the last filled and the first empty level there, a defect's included. The smooth cutoff is centred at 570 eV, or 510 eV in HSE06. The film is a bulk cell with no surfaces, whose plane is held at this strain from the same composition's stress-free polar phase (positive is tensile). It can stretch and shear out of that plane. The polar phase's long axis is a, its polar and spacer layers alternate along b, and its polar axis is c. Space groups are those of the pure oxides. Each phase was tested for a plateau by relaxing its atoms further, towards 0.001 eV/Å, and then its cell if they moved, and any fall of over 0.5 meV per formula unit was kept. The cations are in one fixed quasi-random arrangement. The 4f shell of Nd is held in the core. Coordinations are Hoppe's effective ones, with their weighted bond lengths. PET-MAD tried each compensating vacancy or guest anion on each site in turn, separately in each stress-free phase. The search for the tetragonal phase leans against forms in which Hf and Zr lose their eighth bond, and of two searches for a sevenfold phase, one that keeps it whole is preferred to one that half collapses. Each rival phase is clamped to the same plane, in the lowest of the orientations that fit it best. The polar phase has the film's named orientation, and is listed again in its own lowest one, which is the fair match for its rivals. Lattices are in the first one's axes. The orientations that are tried follow the pure phase's shape and symmetry, so with dopants or vacancies an untried one can lie lower. The other methods keep the main one's orientations, which needn't be their lowest, as the functionals differ in how far they favour a denser one. A phase that wasn't found may last in an orientation that fits less well. Two cells' levels are lined up by the mean electrostatic potential at their O atoms. There is no vibrational, surface or interface energy.", "known_errors": ["The checks against measurements give mean differences, for r²SCAN+rVV10 unless another method is named. Our marks were set beforehand. A value's is in brackets, and changes between compositions or stresses have to be within 50% of their size, with 80% going the right way.", "The polar phase's lattice constants, against measured ones of HfO2 with Ce, Y or Zr and of ZrO2: 0.6% off on 16 values (mark 1%). This met our marks.", "The HSE06 gap, against a film of Hf0.5Zr0.5O2: 6% too high on 1 value (mark 10%). This met our marks.", "The tetragonal phase's energy over the monoclinic's at 0 K, against the heats of that change in hot HfO2 and ZrO2: 28% too high on 2 values (mark 30%); the change is 98% off. This missed our marks.", "Whether the dopants with which one lab found a high remanent polarisation (Y, La, Sr, Ba, Nd, Sm and Er) favour polar over monoclinic HfO2, at 6.25%, more than those with a low one (Al, Ga, In, Mg, Co and Ni): 42 of 42 pairs go the right way. This met our marks. The order within either group wasn't tested.", "Which way HfO2's phases move with more Y, Sr, Ba, Mg or Ce, against experiment: 5 of 6 go the right way. This met our marks. The wrong one is Mg's.", "Other dopants weren't checked, nor the effects of vacancies or strain.", "VASP's r²SCAN+rVV10 differs by 6% on 23 energies (of 36 meV per formula unit on average).", "In undoped crystals, on 33 energies (of 47 meV per formula unit on average), the differences from the RPA are 6% for r²SCAN+rVV10, 33% for r²SCAN, 13% for PBEsol, 35% for LDA and 50% for HSE06.", "A doped cell's stress-free phases are searched twice, the second time harder. So a lower form may remain.", "Another quasi-random arrangement of the dopants changed 84 energies between phases by 24% on average, and 28 meV per formula unit at most."], "doubts": ["Some of these results are doubtful; see the notes after them."], "energy_over_the_polar_phase_meV_per_formula_unit": {"monoclinic (P2₁/c)": {"r²SCAN+rVV10": 59.8, "r²SCAN": 60.9, "PBEsol": 54.8, "LDA": 59.1, "HSE06": 66.8, "methods_agree_on_the_sign": "yes"}, "antipolar orthorhombic (Pbca)": {"r²SCAN+rVV10": -7.5, "r²SCAN": -3.7, "PBEsol": -5.3, "LDA": -7.4, "HSE06": -1.3, "methods_agree_on_the_sign": "too close to tell"}, "tetragonal (P4₂/nmc)": {"r²SCAN+rVV10": 0.0, "r²SCAN": 3.7, "PBEsol": -1.5, "LDA": -18.0, "HSE06": 2.6, "methods_agree_on_the_sign": "no"}, "best-oriented polar": {"r²SCAN+rVV10": 0.0, "r²SCAN": 0.0, "PBEsol": 0.0, "LDA": 0.0, "HSE06": 0.0, "methods_agree_on_the_sign": "too close to tell"}}, "lowest_of_these": {"r²SCAN+rVV10": "antipolar", "r²SCAN": "antipolar", "PBEsol": "antipolar", "LDA": "tetragonal", "HSE06": "antipolar or polar or best-oriented polar (within 2 meV)"}, "changes": {"from": "ZrO2 with Nd on 6.25% of the cation sites and compensating vacancies on 1.56% of the O sites, stress-free", "the monoclinic (P2₁/c) phase's energy over that of the polar phase in the film's named orientation, in meV per formula unit": {"r²SCAN+rVV10": 73.4, "r²SCAN": 89.3, "PBEsol": 86.3, "LDA": 77.5, "HSE06": 106.2, "methods_agree_on_the_sign": "yes"}, "the antipolar orthorhombic (Pbca) phase's energy over that of the polar phase in the film's named orientation, in meV per formula unit": {"r²SCAN+rVV10": -0.2, "r²SCAN": -0.2, "PBEsol": -0.2, "LDA": -0.3, "HSE06": -0.1, "methods_agree_on_the_sign": "too close to tell"}, "the tetragonal (P4₂/nmc) phase's energy over that of the polar phase in the film's named orientation, in meV per formula unit": {"r²SCAN+rVV10": 0.5, "r²SCAN": -0.7, "PBEsol": 0.9, "LDA": 3.0, "HSE06": -1.7, "methods_agree_on_the_sign": "too close to tell"}, "the polar phase's gap, in eV": {"r²SCAN+rVV10": 0.0, "r²SCAN": 0.0, "PBEsol": 0.0, "LDA": 0.0, "HSE06": 0.0, "methods_agree_on_the_sign": "too close to tell"}, "the polar phase's last filled and first empty levels, in eV": {"HSE06": [0.0, 0.0]}}, "phases": {"polar orthorhombic (Pca2₁)": {"search": "PET-MAD relaxed 17 starts, of which 17 kept this phase, and r²SCAN+rVV10 refined 1.", "r²SCAN+rVV10": {"a_b_c_A": [5.29, 5.085, 5.127], "volume_per_cation_site_A3": 34.48, "by_element": {"Nd": {"coordination": 6.5, "bond_A": 2.352, "bader_charge_e": 2.2}, "Zr": {"coordination": 6.6, "bond_A": 2.144, "bader_charge_e": 2.69}, "O": {"coordination": 3.3, "bond_A": 2.149, "bader_charge_e": -1.35}}, "mean_anion_shifts_from_fluorite_A": {"tetragonal_along_a": 0.35, "polar_along_c": 0.272, "antipolar_along_c": 0.267}, "mean_stress_in_the_plane_GPa": 0.1, "rms_shift_from_the_pure_phase_A": 0.12}, "r²SCAN": {"a_b_c_A": [5.306, 5.098, 5.142]}, "PBEsol": {"a_b_c_A": [5.274, 5.076, 5.115]}, "LDA": {"a_b_c_A": [5.228, 5.04, 5.075]}, "gap_eV": {"r²SCAN+rVV10": 3.75, "r²SCAN": 3.8, "PBEsol": 3.33, "LDA": 3.3, "HSE06": 4.82}, "lowest_sites_found": [{"what": "anion vacancy", "bonded_sites": ["Nd", "Zr", "Zr"], "nearest_dopant_A": 2.0}]}, "monoclinic (P2₁/c)": {"search": "PET-MAD relaxed 20 starts, of which 18 kept this phase, and r²SCAN+rVV10 refined 2.", "r²SCAN+rVV10": {"a_b_c_A": [5.102, 5.312, 4.971], "angles_deg": [89.1, 94.0, 89.6], "volume_per_cation_site_A3": 33.59, "by_element": {"Nd": {"coordination": 6.2, "bond_A": 2.327, "bader_charge_e": 2.19}, "Zr": {"coordination": 6.5, "bond_A": 2.129, "bader_charge_e": 2.67}, "O": {"coordination": 3.3, "bond_A": 2.13, "bader_charge_e": -1.34}}, "mean_stress_in_the_plane_GPa": -7.1}, "r²SCAN": {"a_b_c_A": [5.124, 5.324, 4.981], "angles_deg": [89.1, 94.0, 89.5]}, "PBEsol": {"a_b_c_A": [5.09, 5.305, 4.953], "angles_deg": [89.1, 94.0, 89.5]}, "LDA": {"a_b_c_A": [5.038, 5.268, 4.92], "angles_deg": [89.0, 94.0, 89.6]}, "gap_eV": {"r²SCAN+rVV10": 3.76, "r²SCAN": 3.86, "PBEsol": 3.35, "LDA": 3.28, "HSE06": 4.82}, "last_filled_and_first_empty_levels'_shifts_from_the_polar_phase_eV": {"HSE06": [-0.15, -0.15]}, "lowest_sites_found": [{"what": "anion vacancy", "bonded_sites": ["Nd", "Zr", "Zr"], "nearest_dopant_A": 2.1}]}, "antipolar orthorhombic (Pbca)": {"search": "PET-MAD relaxed 22 starts, of which 22 kept this phase, and r²SCAN+rVV10 refined 3.", "r²SCAN+rVV10": {"a_b_c_A": [5.284, 5.062, 5.119], "angles_deg": [90.3, 90.1, 90.4], "volume_per_cation_site_A3": 34.23, "by_element": {"Nd": {"coordination": 6.5, "bond_A": 2.348, "bader_charge_e": 2.2}, "Zr": {"coordination": 6.7, "bond_A": 2.148, "bader_charge_e": 2.69}, "O": {"coordination": 3.4, "bond_A": 2.152, "bader_charge_e": -1.35}}, "mean_stress_in_the_plane_GPa": 0.2}, "r²SCAN": {"a_b_c_A": [5.295, 5.076, 5.134], "angles_deg": [90.2, 90.2, 90.4]}, "PBEsol": {"a_b_c_A": [5.27, 5.052, 5.107], "angles_deg": [90.3, 90.1, 90.3]}, "LDA": {"a_b_c_A": [5.229, 5.017, 5.065], "angles_deg": [90.3, 90.1, 90.3]}, "gap_eV": {"r²SCAN+rVV10": 3.9, "r²SCAN": 3.96, "PBEsol": 3.46, "LDA": 3.42, "HSE06": 4.97}, "last_filled_and_first_empty_levels'_shifts_from_the_polar_phase_eV": {"HSE06": [-0.09, 0.07]}, "lowest_sites_found": [{"what": "anion vacancy", "bonded_sites": ["Nd", "Zr", "Zr"], "nearest_dopant_A": 2.0}]}, "tetragonal (P4₂/nmc)": {"search": "PET-MAD relaxed 19 starts, of which 19 kept this phase, and r²SCAN+rVV10 refined 3.", "r²SCAN+rVV10": {"a_b_c_A": [5.203, 5.114, 5.141], "angles_deg": [89.4, 90.8, 90.7], "volume_per_cation_site_A3": 34.19, "by_element": {"Nd": {"coordination": 7.9, "bond_A": 2.398, "bader_charge_e": 2.22}, "Zr": {"coordination": 6.6, "bond_A": 2.15, "bader_charge_e": 2.69}, "O": {"coordination": 3.4, "bond_A": 2.161, "bader_charge_e": -1.35}}, "mean_stress_in_the_plane_GPa": 0.3, "rms_shift_from_the_pure_phase_A": 0.21, "share_of_Hf_and_Zr_with_eight_bonds_of_those_that_vacancies_allow": 0.69}, "r²SCAN": {"a_b_c_A": [5.222, 5.126, 5.152], "angles_deg": [89.5, 90.8, 90.7]}, "PBEsol": {"a_b_c_A": [5.182, 5.102, 5.128], "angles_deg": [89.5, 90.9, 90.8]}, "LDA": {"a_b_c_A": [5.118, 5.057, 5.088], "angles_deg": [89.6, 91.1, 91.1]}, "gap_eV": {"r²SCAN+rVV10": 4.41, "r²SCAN": 4.42, "PBEsol": 3.89, "LDA": 3.92, "HSE06": 5.53}, "last_filled_and_first_empty_levels'_shifts_from_the_polar_phase_eV": {"HSE06": [-0.01, 0.71]}, "lowest_sites_found": [{"what": "anion vacancy", "bonded_sites": ["Zr", "Zr", "Zr", "Zr"], "nearest_dopant_A": 4.4}]}, "best-oriented polar": {"search": "PET-MAD relaxed 21 starts, of which 21 kept this phase, and r²SCAN+rVV10 refined 2.", "r²SCAN+rVV10": {"a_b_c_A": [5.29, 5.085, 5.127], "volume_per_cation_site_A3": 34.48, "by_element": {"Nd": {"coordination": 6.5, "bond_A": 2.352, "bader_charge_e": 2.2}, "Zr": {"coordination": 6.6, "bond_A": 2.144, "bader_charge_e": 2.69}, "O": {"coordination": 3.3, "bond_A": 2.149, "bader_charge_e": -1.35}}, "mean_stress_in_the_plane_GPa": 0.1}, "r²SCAN": {"a_b_c_A": [5.306, 5.098, 5.142]}, "PBEsol": {"a_b_c_A": [5.274, 5.076, 5.115]}, "LDA": {"a_b_c_A": [5.228, 5.04, 5.075]}, "gap_eV": {"r²SCAN+rVV10": 3.75, "r²SCAN": 3.8, "PBEsol": 3.33, "LDA": 3.3, "HSE06": 4.82}, "last_filled_and_first_empty_levels'_shifts_from_the_polar_phase_eV": {"HSE06": [0.0, 0.0]}}, "non-polar orthorhombic (Pbcn)": {"not_found": "It wasn't found without stress, so it wasn't tried as a film."}}, "r²SCAN+rVV10_structure_of_the_polar_phase": {"cell_A": [[10.58, 0.004, 0.011], [-0.01, 10.171, 0.011], [-0.01, 0.004, 10.253]], "fractional_positions": {"Nd": "0.0081 0.0019 0.0053; 0.2426 0.5007 0.2525", "Zr": "0.0148 0.0090 0.4990; 0.9807 0.2467 0.2537; 0.9812 0.2429 0.7513; 0.0131 0.5101 0.0001; 0.0148 0.5096 0.5027; 0.9868 0.7406 0.2506; 0.9833 0.7380 0.7469; 0.2368 0.0145 0.2553; 0.2331 0.0049 0.7453; 0.2604 0.2321 0.9821; 0.2634 0.2394 0.5052; 0.2340 0.5091 0.7505; 0.2664 0.7427 0.9979; 0.2651 0.7451 0.5015; 0.5151 0.0079 0.0023; 0.5165 0.0061 0.5033; 0.5027 0.2374 0.2597; 0.4862 0.2419 0.7520; 0.5134 0.5109 0.9948; 0.5123 0.5126 0.4956; 0.4859 0.7474 0.2484; 0.4844 0.7417 0.7489; 0.7406 0.0080 0.2496; 0.7343 0.0075 0.7514; 0.7624 0.2456 0.0007; 0.7659 0.2423 0.5031; 0.7326 0.5134 0.2499; 0.7317 0.5085 0.7463; 0.7659 0.7378 0.9946; 0.7654 0.7436 0.4995", "O": "0.1458 0.1587 0.1322; 0.1151 0.1490 0.3774; 0.1321 0.1426 0.6242; 0.1223 0.1503 0.8670; 0.0553 0.4106 0.1800; 0.1739 0.4048 0.4498; 0.0632 0.4129 0.6906; 0.1891 0.4138 0.9478; 0.1283 0.6577 0.1207; 0.1153 0.6456 0.3788; 0.1354 0.6429 0.6251; 0.1151 0.6389 0.8720; 0.0735 0.9138 0.2071; 0.1892 0.9181 0.4393; 0.0660 0.9072 0.6781; 0.1911 0.9032 0.9177; 0.3870 0.1408 0.1262; 0.3714 0.1122 0.3767; 0.3864 0.1088 0.6254; 0.3674 0.0994 0.8732; 0.4128 0.3571 0.4028; 0.3147 0.3379 0.6835; 0.4275 0.3431 0.9274; 0.3906 0.6184 0.1198; 0.3724 0.6221 0.3806; 0.3824 0.6043 0.6263; 0.3656 0.6078 0.8732; 0.3241 0.8573 0.1697; 0.4325 0.8494 0.4246; 0.3210 0.8412 0.6760; 0.4391 0.8406 0.9266; 0.6377 0.1429 0.1287; 0.6202 0.1409 0.3815; 0.6359 0.1435 0.6295; 0.6104 0.1432 0.8797; 0.5455 0.4099 0.1729; 0.6701 0.4021 0.4203; 0.5639 0.4062 0.6706; 0.6769 0.4078 0.9233; 0.6351 0.6432 0.1243; 0.6155 0.6453 0.3740; 0.6317 0.6425 0.6220; 0.6165 0.6443 0.8719; 0.5706 0.9136 0.1801; 0.6836 0.9077 0.4264; 0.5677 0.9079 0.6775; 0.6831 0.9113 0.9307; 0.8777 0.1211 0.1356; 0.8654 0.1070 0.3805; 0.8849 0.1069 0.6263; 0.8554 0.1162 0.8715; 0.8061 0.3484 0.1788; 0.9257 0.3454 0.4301; 0.8157 0.3432 0.6768; 0.9336 0.3393 0.9329; 0.8816 0.6093 0.1235; 0.8635 0.6075 0.3732; 0.8815 0.6062 0.6235; 0.8628 0.5953 0.8725; 0.8269 0.8500 0.1672; 0.9328 0.8401 0.4309; 0.8149 0.8412 0.6762; 0.9258 0.8234 0.9164"}}, "notes_on_the_results": {"doubts": ["The cell that is listed as tetragonal is so only on average. It has distorted with the cell's own period, and only 69% of the Hf and Zr that could have eight bonds keep them. An undistorted tetragonal phase would lie higher."]}, "run_times": ["one phase's search with PET-MAD, and its r²SCAN+rVV10 relaxations in our DFT code, 10 runs (95 atoms): 572 to 2,931 s each on 8 vCPUs (AMD EPYC).", "tighter r²SCAN+rVV10 relaxations of the phases in our DFT code, 6 runs (95 atoms): 49 to 113 s each on 8 vCPUs (AMD EPYC 9755, Intel Xeon).", "one phase's r²SCAN+rVV10 relaxations in our DFT code as a clamped film, with starts and steps from PET-MAD, 5 runs (95 atoms): 121 to 527 s each on 8 vCPUs (AMD EPYC, AMD EPYC 9755, Intel Xeon).", "r²SCAN+rVV10 single points in our DFT code, with a search for lower electronic states and Bader charges (95 atoms): 1,675 s on 8 vCPUs (AMD EPYC 9755).", "the phases, bands and saddle relaxed again in r²SCAN, in our DFT code, with steps from PET-MAD (95 atoms): 2,132 s on 8 vCPUs (AMD EPYC 9755).", "tighter r²SCAN relaxations of the phases in our DFT code (95 atoms): 346 s on 8 vCPUs (AMD EPYC 9755).", "r²SCAN single points in our DFT code, with a search for lower electronic states (95 atoms): 853 s on 8 vCPUs (AMD EPYC 9755).", "the phases, bands and saddle relaxed again in PBEsol, in our DFT code, with steps from PET-MAD (95 atoms): 1,592 s on 8 vCPUs (AMD EPYC 9755).", "tighter PBEsol relaxations of the phases in our DFT code (95 atoms): 223 s on 8 vCPUs (AMD EPYC 9755).", "PBEsol single points in our DFT code, with a search for lower electronic states (95 atoms): 585 s on 8 vCPUs (AMD EPYC 9755).", "the phases, bands and saddle relaxed again in LDA, in our DFT code, with steps from PET-MAD (95 atoms): 2,042 s on 8 vCPUs (AMD EPYC 9755).", "tighter LDA relaxations of the phases in our DFT code (95 atoms): 196 s on 8 vCPUs (AMD EPYC 9755).", "LDA single points in our DFT code, with a search for lower electronic states (95 atoms): 543 s on 8 vCPUs (AMD EPYC 9755).", "HSE06 single points in our DFT code, with a search for lower electronic states (95 atoms): 66 s on one H100."]}